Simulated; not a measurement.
{"formula": "MnCoP", "space_group": "Pnma", "property": "electric field gradients and quadrupole couplings", "method": {"name": "r²SCAN", "program": "dft", "known_error": "In our tests on 74 crystals, none a known magnet or with a U, 83 quadrupole couplings lay typically 10% from the measured ones, but small ones can be far off, and in four salts with nearly degenerate d orbitals Fe's Mössbauer splittings were mostly 1.6 to 3 times too large."}, "notes": ["The gradients are for atoms at rest. Vzz is the tensor's principal value of largest size. A coupling is the size of eQVzz/h, for the isotope's tabulated quadrupole moment Q (Stone, IAEA, INDC(NDS)-0833, 2021).", "The gradients are those of the magnetic state, whose order, uneven filling of the orbitals or slight distortion can give a site a gradient or an asymmetry that the structure's symmetry forbids. Where it makes a site's atoms differ, the largest is given. An NQR line leaves out the hyperfine field of that order, which would split it.", "The remaining notes are on the crystal's structure and ground state.", "r²SCAN can give a metal moments that are too large, or that the real one lacks, and can choose the wrong order.", "r²SCAN's large moments on Mn made several metals' volumes over 5% too large in our tests."], "caution": "Some of these results are doubtful; see the notes after them.", "structure": {"cell": {"a": 5.926, "b": 3.45, "c": 6.631}, "sites": [["Mn", "4c", 0.0263, 0.25, 0.1683], ["Co", "4c", 0.1412, 0.25, 0.5659], ["P", "4c", 0.2689, 0.25, 0.8748]], "relaxed_in": "r²SCAN", "starting_structure": "a measured one from the Crystallography Open Database"}, "values": {"sites": {"Mn": {"Vzz_1e21_V_per_m2": -2.7, "asymmetry": 0.09, "isotope": "55Mn", "quadrupole_coupling_size_MHz": 21.5, "highest_NQR_line_MHz": 6.45}, "Co": {"Vzz_1e21_V_per_m2": 0.87, "asymmetry": 0.25, "Vzz_axis": "at 20° to its shortest bond (to P)", "isotope": "59Co", "quadrupole_coupling_size_MHz": 8.81, "highest_NQR_line_MHz": 1.88}, "P": {"Vzz_1e21_V_per_m2": 1.49, "asymmetry": 0.81}}}, "ground_state": {"method": "r²SCAN", "program": "dft", "energy_above_hull_meV_per_atom": 0, "magnetic_order": "ferromagnetic"}, "notes_on_the_results": {"notes": ["By Löwdin's projections, Co's d orbitals hold 8.07 electrons, and dxy + dx²−y² − (dxz + dyz)/2 − dz² is +0.05, with z along the axis of Vzz. These counts move charge from anions to cations, so they compare only between sites with like neighbours, and to about 0.03 electron. A positive imbalance makes Vzz more positive, but uneven p orbitals, which aren't counted, often outweigh it.", "At Mn and P, a coarser mesh of k-points may change the gradient by up to a quarter, or by 0.04 × 10²¹ V/m² where it is small.", "Where the asymmetry is near 1, Vzz's sign and axis say little."]}, "run_times": {"this_property": ["r²SCAN single point with electric field gradients, 2 runs (12 atoms, spin-polarised): 33 s (660 k-points) and 45 s (1,344 k-points) on 16 vCPUs (AMD EPYC).", "r²SCAN single point (12 atoms, 660 k-points, spin-polarised): 51 s on 16 vCPUs (Intel Xeon).", "Together these used 34 vCPU-minutes."]}}